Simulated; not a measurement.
{"material": "amorphous Hf₀.₈Ba₀.₂O₁.₈ on InP", "family": "amorphous insulators on silicon, germanium and other cubic channels", "design": {"channel": "InP", "host": "Hf", "guest": "Ba", "share": 0.2, "nitrogen": 0}, "what": "one periodic stack of amorphous Hf₀.₈Ba₀.₂O₁.₈ and InP(001), with two interfaces", "formula": "Ba10Hf40In48O102P40", "method": "A stack is periodic, with two abrupt interfaces on InP(001), and has no native oxide, interlayer, hydrogen or fixed charge. Both of the channel's faces end in In. The insulator has just enough extra anions to take the electrons of the faces' cut bonds. The insulator was melted and quenched between the faces by the learned potential PET-MAD, with every mass set to 25 u, under restraints that keep the channel whole, its back bonds free of anions, the anions apart and the film unpolarised. Then r²SCAN relaxed it for up to about eight steps at one k-point, with the channel's inner planes held, and lined up the two sides by the potentials at their atoms. The insulator's edges are medians over 6 cells of the glass alone, which PET-MAD quenched and r²SCAN relaxed. They are from PBE0 with 1/ε∞ of exact exchange, in one snapshot of PET-MAD's zero-point and 300 K vibrations. The channel's edges are HSE06's at r²SCAN's lattice, with the valence edge raised as spin–orbit coupling raises r²SCAN's. The code is our DFT code, but for the channel's lattice and spin–orbit shift and the glass's ε∞, which are VASP's.", "check_against_measurements": {"summary": "This method failed its check, against internal photoemission from one group on 12 channels and photoemission from seven groups on silicon. Between channels, a change in the insulator's conduction edge over the channel's valence edge was 0.68 eV off (root mean square), where 0.5 was allowed and predicting no change gives 0.70. A change of insulator was 0.69 eV off for electrons, against 0.64, and 0.87 for holes, against 0.92. Without silica, both were about twice as far off as predicting no change. Against internal photoemission, the conduction edges of insulators other than silica lay 0.5 eV too low on silicon, on average, and 0.5 eV too high on germanium. Barriers for holes were 0.7 eV too high on average, and Al₂O₃'s and HfO₂'s on silicon 0.9 to 2.3 eV too high. Nine of the alloy channels weren't compared, SiGe among them. The channel's gap, which the barrier for electrons subtracts, is unchecked, as are the density, the permittivity and the bonds.", "properties": {}}, "caveats": ["The potential feels no long-range field, and it sets where the ions near the interface end up, and so the interface's dipole. Melting eight pairs again in r²SCAN moved their mean barriers by up to 0.7 eV, and the standard errors leave that out.", "A stack has a gap if r²SCAN gives it over 0.3 eV at its one k-point. The others are averaged in, and the mean is unsound if they are the majority.", "By our own rule, a cell is partly crystallised if its cations' strongest Bragg peak is over half a perfect crystal's. Glassy ones have 0.15 to 0.4 of it, and some lie between.", "The hybrid's gaps of these glasses can miss those of real films by about 2 eV either way. Silica's is 9.9 eV against a measured 8.9 (Afanas'ev and Stesmans, 2000)."], "this_stack": {"electron_barrier_ev": 2.554, "hole_barrier_ev": 2.274, "r2scan_gap_at_one_k_point_ev": 1.724}, "mean_of_all_stacks": {"electron_barrier_ev": 2.68, "hole_barrier_ev": 2.147, "percent_with_a_gap": 100.0}, "partly_crystallised": false, "strongest_bragg_peak_of_the_cations": 0.159, "mean_atom_of_the_channel_faces": {"bonds_to_insulator_anions": 2.375, "bonds_to_insulator_cations": 0.0, "bonds_along_the_face": 0.0, "share_with_under_four_bonds": 0.0}, "largest_force_left_ev_angstrom": 0.269, "quench_ps": 13.8, "structure_from_learned_potential": {"lattice_angstrom": [[11.81, 0.0, 0.0], [0.0, 11.81, 0.0], [0.0, 0.0, 33.396]], "sites_fractional": [["In", 0.9852, 0.9921, 0.4375], ["In", 0.2111, 0.2218, 0.448], ["In", 0.9827, 0.4652, 0.4443], ["In", 0.2886, 0.7842, 0.4444], ["In", 0.5249, 0.0064, 0.429], ["In", 0.7574, 0.2462, 0.4341], ["In", 0.491, 0.5246, 0.4425], ["In", 0.7801, 0.7457, 0.4606], ["P", 0.1272, 0.3683, 0.3988], ["P", 0.371, 0.1331, 0.4026], ["P", 0.1297, 0.8704, 0.4017], ["P", 0.37, 0.637, 0.3954], ["P", 0.616, 0.3814, 0.4024], ["P", 0.8746, 0.1207, 0.3908], ["P", 0.6479, 0.8599, 0.3976], ["P", 0.8748, 0.6207, 0.4055], ["In", 0.0032, 0.252, 0.3525], ["In", 0.2503, 0.0013, 0.355], ["In", 0.9992, 0.7449, 0.3564], ["In", 0.2478, 0.4999, 0.3546], ["In", 0.4979, 0.2543, 0.3549], ["In", 0.7468, 0.9948, 0.3513], ["In", 0.506, 0.7553, 0.3535], ["In", 0.7478, 0.5023, 0.3561], ["P", 0.125, 0.125, 0.3094], ["P", 0.375, 0.375, 0.3094], ["P", 0.125, 0.625, 0.3094], ["P", 0.375, 0.875, 0.3094], ["P", 0.625, 0.125, 0.3094], ["P", 0.875, 0.375, 0.3094], ["P", 0.625, 0.625, 0.3094], ["P", 0.875, 0.875, 0.3094], ["In", 0.0, 0.0, 0.2652], ["In", 0.25, 0.25, 0.2652], ["In", 0.0, 0.5, 0.2652], ["In", 0.25, 0.75, 0.2652], ["In", 0.5, 0.0, 0.2652], ["In", 0.75, 0.25, 0.2652], ["In", 0.5, 0.5, 0.2652], ["In", 0.75, 0.75, 0.2652], ["P", 0.125, 0.375, 0.221], ["P", 0.375, 0.125, 0.221], ["P", 0.125, 0.875, 0.221], ["P", 0.375, 0.625, 0.221], ["P", 0.625, 0.375, 0.221], ["P", 0.875, 0.125, 0.221], ["P", 0.625, 0.875, 0.221], ["P", 0.875, 0.625, 0.221], ["In", 0.0, 0.25, 0.1768], ["In", 0.25, 0.0, 0.1768], ["In", 0.0, 0.75, 0.1768], ["In", 0.25, 0.5, 0.1768], ["In", 0.5, 0.25, 0.1768], ["In", 0.75, 0.0, 0.1768], ["In", 0.5, 0.75, 0.1768], ["In", 0.75, 0.5, 0.1768], ["P", 0.125, 0.125, 0.1326], ["P", 0.375, 0.375, 0.1326], ["P", 0.125, 0.625, 0.1326], ["P", 0.375, 0.875, 0.1326], ["P", 0.625, 0.125, 0.1326], ["P", 0.875, 0.375, 0.1326], ["P", 0.625, 0.625, 0.1326], ["P", 0.875, 0.875, 0.1326], ["In", 0.0001, 0.9997, 0.0888], ["In", 0.256, 0.2488, 0.0879], ["In", 0.0012, 0.5005, 0.0866], ["In", 0.2532, 0.7467, 0.0861], ["In", 0.4973, 0.0022, 0.0894], ["In", 0.7509, 0.2548, 0.0883], ["In", 0.4974, 0.5017, 0.086], ["In", 0.7477, 0.7492, 0.0862], ["P", 0.1466, 0.3874, 0.0423], ["P", 0.3895, 0.1323, 0.0435], ["P", 0.1278, 0.8794, 0.0427], ["P", 0.3821, 0.6313, 0.0362], ["P", 0.624, 0.3728, 0.043], ["P", 0.8819, 0.1333, 0.0432], ["P", 0.6153, 0.8812, 0.0434], ["P", 0.8641, 0.6124, 0.043], ["In", 0.0503, 0.2241, 0.0089], ["In", 0.2705, 0.9993, 0.0025], ["In", 0.9736, 0.7674, 0.0093], ["In", 0.2426, 0.5384, 0.9859], ["In", 0.5163, 0.2563, 0.9902], ["In", 0.7269, 0.0294, 0.0043], ["In", 0.5153, 0.7558, 0.9882], ["In", 0.7019, 0.5003, 0.9877], ["O", 0.9162, 0.9714, 0.6138], ["Hf", 0.0814, 0.67, 0.9164], ["Hf", 0.4585, 0.7186, 0.605], ["O", 0.6767, 0.6728, 0.9815], ["Hf", 0.5034, 0.7802, 0.5064], ["Hf", 0.5577, 0.1611, 0.7762], ["Ba", 0.3498, 0.9494, 0.6878], ["O", 0.6755, 0.1845, 0.734], ["O", 0.1832, 0.9914, 0.5384], ["O", 0.5594, 0.6849, 0.5575], ["Hf", 0.2186, 0.1114, 0.8359], ["O", 0.518, 0.6038, 0.6397], ["O", 0.2249, 0.9597, 0.8036], ["O", 0.0817, 0.1151, 0.463], ["O", 0.847, 0.9025, 0.9851], ["Hf", 0.623, 0.892, 0.7561], ["O", 0.8093, 0.757, 0.598], ["O", 0.4272, 0.134, 0.7313], ["O", 0.2891, 0.4341, 0.9311], ["O", 0.7624, 0.4415, 0.7276], ["Hf", 0.0253, 0.2603, 0.6468], ["O", 0.153, 0.8392, 0.8956], ["Ba", 0.8745, 0.6024, 0.6712], ["O", 0.3765, 0.4551, 0.4806], ["Hf", 0.7701, 0.7903, 0.9467], ["Hf", 0.7212, 0.9943, 0.5047], ["O", 0.6777, 0.822, 0.5085], ["Ba", 0.8996, 0.9957, 0.6994], ["O", 0.8327, 0.0647, 0.539], ["O", 0.0391, 0.4994, 0.8921], ["O", 0.939, 0.5903, 0.7516], ["O", 0.0545, 0.2833, 0.9453], ["O", 0.5714, 0.004, 0.7977], ["O", 0.162, 0.1204, 0.9753], ["Hf", 0.974, 0.8129, 0.5996], ["O", 0.0781, 0.7751, 0.5532], ["O", 0.382, 0.0718, 0.8334], ["O", 0.2098, 0.2837, 0.5072], ["O", 0.0069, 0.7107, 0.8632], ["O", 0.4417, 0.8681, 0.7566], ["O", 0.1956, 0.2147, 0.7849], ["O", 0.4893, 0.8573, 0.6337], ["Hf", 0.2, 0.4656, 0.8668], ["O", 0.3869, 0.2175, 0.9488], ["Ba", 0.4721, 0.6072, 0.7123], ["O", 0.0921, 0.4078, 0.6422], ["O", 0.3777, 0.3844, 0.5606], ["O", 0.6169, 0.2862, 0.6674], ["Hf", 0.56, 0.7476, 0.8854], ["O", 0.3075, 0.7477, 0.505], ["O", 0.1713, 0.2531, 0.7041], ["Hf", 0.32, 0.2561, 0.7421], ["O", 0.0894, 0.7812, 0.6394], ["O", 0.1701, 0.5385, 0.5655], ["Hf", 0.2309, 0.2334, 0.9287], ["O", 0.6485, 0.0357, 0.6161], ["O", 0.85, 0.9138, 0.4681], ["Hf", 0.3415, 0.6184, 0.8104], ["Hf", 0.8938, 0.7619, 0.7663], ["Hf", 0.197, 0.4364, 0.6887], ["O", 0.2306, 0.0923, 0.8973], ["O", 0.4361, 0.2979, 0.7849], ["O", 0.6355, 0.1369, 0.9657], ["O", 0.546, 0.4387, 0.9583], ["O", 0.4239, 0.8612, 0.8788], ["Hf", 0.159, 0.622, 0.6232], ["O", 0.0593, 0.0164, 0.8436], ["O", 0.9468, 0.2479, 0.7027], ["O", 0.4273, 0.8579, 0.556], ["Ba", 0.4581, 0.3932, 0.6293], ["O", 0.713, 0.2524, 0.5743], ["O", 0.2855, 0.5312, 0.6489], ["Ba", 0.7321, 0.2734, 0.8881], ["O", 0.9283, 0.8612, 0.8195], ["O", 0.6853, 0.4722, 0.8123], ["Hf", 0.3058, 0.7869, 0.9191], ["Hf", 0.526, 0.3964, 0.8238], ["O", 0.8171, 0.4224, 0.9481], ["Hf", 0.8129, 0.3773, 0.5901], ["Ba", 0.0037, 0.0062, 0.9199], ["Hf", 0.4899, 0.9952, 0.5923], ["O", 0.2868, 0.7174, 0.5982], ["O", 0.2895, 0.9535, 0.6054], ["O", 0.1154, 0.5934, 0.6928], ["Ba", 0.9909, 0.2263, 0.5201], ["O", 0.6077, 0.8474, 0.9342], ["O", 0.289, 0.629, 0.7536], ["Hf", 0.3886, 0.9006, 0.8127], ["O", 0.8106, 0.6492, 0.8075], ["Hf", 0.0455, 0.2646, 0.7539], ["Hf", 0.9808, 0.4319, 0.9419], ["Hf", 0.2407, 0.0918, 0.5805], ["Hf", 0.8032, 0.0965, 0.5987], ["O", 0.6241, 0.2524, 0.8197], ["Hf", 0.011, 0.5739, 0.542], ["O", 0.9257, 0.2263, 0.5992], ["O", 0.7258, 0.52, 0.583], ["O", 0.5885, 0.0186, 0.54], ["O", 0.0667, 0.7602, 0.7755], ["O", 0.4559, 0.0919, 0.6453], ["Hf", 0.11, 0.8424, 0.8315], ["O", 0.1739, 0.5427, 0.8139], ["O", 0.9343, 0.3524, 0.788], ["O", 0.8804, 0.7881, 0.7101], ["O", 0.617, 0.969, 0.7049], ["O", 0.8568, 0.6527, 0.5164], ["O", 0.2669, 0.7688, 0.8244], ["O", 0.4906, 0.5407, 0.7871], ["O", 0.3558, 0.3885, 0.7079], ["Hf", 0.8326, 0.4783, 0.7789], ["O", 0.5247, 0.3543, 0.8822], ["O", 0.84, 0.1162, 0.8566], ["O", 0.1428, 0.164, 0.6218], ["Ba", 0.4843, 0.0527, 0.9086], ["O", 0.7456, 0.6747, 0.902], ["O", 0.0674, 0.5461, 0.9695], ["Hf", 0.4572, 0.4866, 0.9112], ["O", 0.4759, 0.7332, 0.8224], ["O", 0.9896, 0.6194, 0.6026], ["O", 0.4447, 0.6736, 0.9305], ["O", 0.7843, 0.1419, 0.6604], ["O", 0.6714, 0.789, 0.8403], ["O", 0.7933, 0.9292, 0.7694], ["O", 0.9758, 0.1125, 0.769], ["O", 0.1998, 0.2931, 0.8705], ["O", 0.2055, 0.7095, 0.9604], ["Hf", 0.8383, 0.7537, 0.8609], ["O", 0.3587, 0.9008, 0.9605], ["Hf", 0.2435, 0.8373, 0.5535], ["Hf", 0.6254, 0.6423, 0.8075], ["O", 0.3667, 0.4747, 0.8486], ["Hf", 0.2655, 0.4369, 0.5236], ["O", 0.2374, 0.6257, 0.8895], ["O", 0.1242, 0.4276, 0.7454], ["O", 0.9349, 0.428, 0.5529], ["O", 0.8749, 0.3381, 0.466], ["O", 0.0864, 0.5132, 0.4921], ["Hf", 0.7662, 0.2969, 0.6948], ["Ba", 0.5273, 0.2481, 0.5262], ["O", 0.6558, 0.1098, 0.4646], ["O", 0.8458, 0.3832, 0.6487], ["O", 0.9468, 0.7316, 0.948], ["O", 0.5564, 0.58, 0.87], ["Hf", 0.732, 0.6689, 0.5578], ["O", 0.8327, 0.8821, 0.8988], ["O", 0.4391, 0.8825, 0.4627], ["Hf", 0.6058, 0.1106, 0.6709], ["Hf", 0.119, 0.5995, 0.7551], ["Hf", 0.8993, 0.0316, 0.813], ["O", 0.5697, 0.6529, 0.4738], ["O", 0.6451, 0.7194, 0.7546], ["O", 0.3988, 0.1289, 0.5677]]}, "structure_after_r2scan": {"lattice_angstrom": [[11.81, 0.0, 0.0], [0.0, 11.81, 0.0], [0.0, 0.0, 33.396]], "sites_fractional": [["In", 0.9922, 0.9977, 0.4343], ["In", 0.2171, 0.213, 0.4514], ["In", 0.9827, 0.4404, 0.4449], ["In", 0.2875, 0.7833, 0.4455], ["In", 0.5235, 0.9997, 0.4323], ["In", 0.7537, 0.2385, 0.4355], ["In", 0.4748, 0.5227, 0.445], ["In", 0.8312, 0.737, 0.4633], ["P", 0.1338, 0.3589, 0.3994], ["P", 0.3737, 0.1286, 0.4039], ["P", 0.1321, 0.8711, 0.3999], ["P", 0.3658, 0.6369, 0.3954], ["P", 0.6132, 0.3815, 0.4051], ["P", 0.8696, 0.1196, 0.3896], ["P", 0.6486, 0.8569, 0.3995], ["P", 0.8882, 0.6102, 0.4057], ["In", 0.0028, 0.2506, 0.3527], ["In", 0.2513, 0.0017, 0.3546], ["In", 0.0013, 0.7452, 0.3559], ["In", 0.246, 0.498, 0.3548], ["In", 0.4983, 0.2543, 0.356], ["In", 0.7414, 0.9902, 0.3514], ["In", 0.5063, 0.7551, 0.3546], ["In", 0.7462, 0.5001, 0.3573], ["P", 0.125, 0.125, 0.3094], ["P", 0.375, 0.375, 0.3094], ["P", 0.125, 0.625, 0.3094], ["P", 0.375, 0.875, 0.3094], ["P", 0.625, 0.125, 0.3094], ["P", 0.875, 0.375, 0.3094], ["P", 0.625, 0.625, 0.3094], ["P", 0.875, 0.875, 0.3094], ["In", 0.0, 0.0, 0.2652], ["In", 0.25, 0.25, 0.2652], ["In", 0.0, 0.5, 0.2652], ["In", 0.25, 0.75, 0.2652], ["In", 0.5, 0.0, 0.2652], ["In", 0.75, 0.25, 0.2652], ["In", 0.5, 0.5, 0.2652], ["In", 0.75, 0.75, 0.2652], ["P", 0.125, 0.375, 0.221], ["P", 0.375, 0.125, 0.221], ["P", 0.125, 0.875, 0.221], ["P", 0.375, 0.625, 0.221], ["P", 0.625, 0.375, 0.221], ["P", 0.875, 0.125, 0.221], ["P", 0.625, 0.875, 0.221], ["P", 0.875, 0.625, 0.221], ["In", 0.0, 0.25, 0.1768], ["In", 0.25, 0.0, 0.1768], ["In", 0.0, 0.75, 0.1768], ["In", 0.25, 0.5, 0.1768], ["In", 0.5, 0.25, 0.1768], ["In", 0.75, 0.0, 0.1768], ["In", 0.5, 0.75, 0.1768], ["In", 0.75, 0.5, 0.1768], ["P", 0.125, 0.125, 0.1326], ["P", 0.375, 0.375, 0.1326], ["P", 0.125, 0.625, 0.1326], ["P", 0.375, 0.875, 0.1326], ["P", 0.625, 0.125, 0.1326], ["P", 0.875, 0.375, 0.1326], ["P", 0.625, 0.625, 0.1326], ["P", 0.875, 0.875, 0.1326], ["In", 0.9969, 0.0026, 0.0894], ["In", 0.2535, 0.2509, 0.0876], ["In", 0.9959, 0.5044, 0.0862], ["In", 0.2547, 0.7444, 0.0862], ["In", 0.4949, 0.0037, 0.0892], ["In", 0.7499, 0.2548, 0.0882], ["In", 0.4949, 0.5024, 0.0852], ["In", 0.7446, 0.7511, 0.0858], ["P", 0.1364, 0.3838, 0.042], ["P", 0.3851, 0.1333, 0.0428], ["P", 0.1277, 0.8818, 0.0454], ["P", 0.3736, 0.625, 0.0351], ["P", 0.6172, 0.3667, 0.0435], ["P", 0.8727, 0.1274, 0.0424], ["P", 0.6053, 0.8762, 0.043], ["P", 0.8589, 0.6156, 0.0414], ["In", 0.0413, 0.2183, 0.0083], ["In", 0.267, 0.9974, 0.0026], ["In", 0.9733, 0.7744, 0.0117], ["In", 0.2227, 0.5283, 0.9865], ["In", 0.507, 0.2517, 0.9882], ["In", 0.7128, 0.0246, 0.003], ["In", 0.504, 0.7521, 0.9871], ["In", 0.6867, 0.4895, 0.9867], ["O", 0.9004, 0.9705, 0.6238], ["Hf", 0.0609, 0.6579, 0.918], ["Hf", 0.4459, 0.7103, 0.6029], ["O", 0.6601, 0.6601, 0.978], ["Hf", 0.5235, 0.7943, 0.5105], ["Hf", 0.5171, 0.1337, 0.7792], ["Ba", 0.309, 0.9353, 0.6807], ["O", 0.6363, 0.1587, 0.7375], ["O", 0.196, 0.0104, 0.5259], ["O", 0.5738, 0.7, 0.5625], ["Hf", 0.1999, 0.0964, 0.8346], ["O", 0.4863, 0.5926, 0.6399], ["O", 0.2089, 0.9434, 0.8041], ["O", 0.069, 0.1314, 0.461], ["O", 0.8274, 0.8967, 0.9845], ["Hf", 0.6027, 0.868, 0.7565], ["O", 0.8075, 0.7472, 0.5989], ["O", 0.3939, 0.1105, 0.7312], ["O", 0.2711, 0.4211, 0.9315], ["O", 0.7342, 0.4181, 0.7335], ["Hf", 0.0325, 0.2267, 0.6478], ["O", 0.14, 0.8298, 0.8951], ["Ba", 0.8805, 0.5817, 0.6728], ["O", 0.3646, 0.4255, 0.4788], ["Hf", 0.7697, 0.7734, 0.947], ["Hf", 0.7322, 0.9766, 0.5036], ["O", 0.7066, 0.7913, 0.505], ["Ba", 0.8548, 0.9834, 0.7053], ["O", 0.8196, 0.0494, 0.5443], ["O", 0.021, 0.4824, 0.8917], ["O", 0.9213, 0.5651, 0.7541], ["O", 0.0427, 0.2783, 0.946], ["O", 0.5427, 0.9711, 0.7995], ["O", 0.1511, 0.1115, 0.9749], ["Hf", 0.9645, 0.8167, 0.6074], ["O", 0.0614, 0.8303, 0.5615], ["O", 0.3664, 0.0668, 0.8263], ["O", 0.2195, 0.2519, 0.5156], ["O", 0.0049, 0.6921, 0.862], ["O", 0.4207, 0.8408, 0.754], ["O", 0.1666, 0.1909, 0.7829], ["O", 0.4633, 0.8467, 0.6333], ["Hf", 0.183, 0.4514, 0.8698], ["O", 0.3725, 0.206, 0.9482], ["Ba", 0.4576, 0.6055, 0.7145], ["O", 0.0512, 0.3865, 0.6467], ["O", 0.3758, 0.3812, 0.5609], ["O", 0.5796, 0.265, 0.6729], ["Hf", 0.5276, 0.7421, 0.8859], ["O", 0.2409, 0.757, 0.5023], ["O", 0.143, 0.2189, 0.6995], ["Hf", 0.2913, 0.2374, 0.7413], ["O", 0.0812, 0.7679, 0.6453], ["O", 0.1693, 0.5302, 0.5638], ["Hf", 0.217, 0.2201, 0.9282], ["O", 0.6255, 0.0232, 0.6151], ["O", 0.8687, 0.9118, 0.4692], ["Hf", 0.3261, 0.6009, 0.8114], ["Hf", 0.8784, 0.7375, 0.7678], ["Hf", 0.1706, 0.4246, 0.6874], ["O", 0.2251, 0.08, 0.8956], ["O", 0.4064, 0.2821, 0.7839], ["O", 0.6223, 0.1299, 0.9636], ["O", 0.5265, 0.4257, 0.9596], ["O", 0.3984, 0.8548, 0.8781], ["Hf", 0.1568, 0.6229, 0.619], ["O", 0.0415, 0.0013, 0.8433], ["O", 0.917, 0.2348, 0.7018], ["O", 0.4104, 0.8417, 0.5534], ["Ba", 0.4378, 0.3785, 0.6328], ["O", 0.6981, 0.2407, 0.5763], ["O", 0.2572, 0.5152, 0.6468], ["Ba", 0.7215, 0.2677, 0.8842], ["O", 0.9152, 0.8383, 0.8203], ["O", 0.6669, 0.4451, 0.8178], ["Hf", 0.2846, 0.7774, 0.9218], ["Hf", 0.5014, 0.3726, 0.8243], ["O", 0.7969, 0.3968, 0.9494], ["Hf", 0.7962, 0.3637, 0.5938], ["Ba", 0.9852, 0.9872, 0.9211], ["Hf", 0.4715, 0.983, 0.5907], ["O", 0.2733, 0.7218, 0.5958], ["O", 0.2847, 0.9755, 0.5957], ["O", 0.0984, 0.5756, 0.698], ["Ba", 0.984, 0.204, 0.5261], ["O", 0.6026, 0.8274, 0.9319], ["O", 0.2729, 0.6029, 0.7551], ["Hf", 0.3721, 0.8836, 0.81], ["O", 0.7953, 0.623, 0.8105], ["Hf", 0.0147, 0.2426, 0.7529], ["Hf", 0.9585, 0.421, 0.9414], ["Hf", 0.2531, 0.1198, 0.5643], ["Hf", 0.7817, 0.0859, 0.6038], ["O", 0.5885, 0.2233, 0.8222], ["Hf", 0.0032, 0.5383, 0.5437], ["O", 0.9007, 0.2147, 0.6093], ["O", 0.725, 0.5064, 0.5733], ["O", 0.5884, 0.9535, 0.5335], ["O", 0.0514, 0.7354, 0.7764], ["O", 0.4327, 0.0751, 0.6442], ["Hf", 0.096, 0.8248, 0.8318], ["O", 0.161, 0.5214, 0.8158], ["O", 0.9144, 0.3298, 0.7905], ["O", 0.8656, 0.7675, 0.7122], ["O", 0.6082, 0.9435, 0.7049], ["O", 0.8772, 0.6357, 0.5164], ["O", 0.2518, 0.7505, 0.8231], ["O", 0.4763, 0.522, 0.7898], ["O", 0.3256, 0.3651, 0.7048], ["Hf", 0.8123, 0.4555, 0.782], ["O", 0.5087, 0.341, 0.8836], ["O", 0.8209, 0.0957, 0.8586], ["O", 0.1416, 0.1827, 0.6046], ["Ba", 0.4687, 0.0524, 0.9039], ["O", 0.8144, 0.6361, 0.9118], ["O", 0.0409, 0.5394, 0.9685], ["Hf", 0.4405, 0.4748, 0.912], ["O", 0.4626, 0.7192, 0.8235], ["O", 0.9912, 0.6166, 0.5985], ["O", 0.4239, 0.6645, 0.9308], ["O", 0.7476, 0.1282, 0.6639], ["O", 0.6628, 0.7525, 0.8494], ["O", 0.7691, 0.9042, 0.7738], ["O", 0.9448, 0.092, 0.7696], ["O", 0.1828, 0.2793, 0.8699], ["O", 0.1891, 0.6979, 0.9628], ["Hf", 0.8342, 0.7245, 0.8624], ["O", 0.3516, 0.8878, 0.9626], ["Hf", 0.226, 0.8554, 0.5498], ["Hf", 0.6114, 0.6183, 0.8129], ["O", 0.3525, 0.4626, 0.8517], ["Hf", 0.2577, 0.4201, 0.5239], ["O", 0.2175, 0.6143, 0.8922], ["O", 0.1077, 0.3978, 0.7454], ["O", 0.9342, 0.3979, 0.5599], ["O", 0.8675, 0.327, 0.4699], ["O", 0.0848, 0.4641, 0.4958], ["Hf", 0.7348, 0.2828, 0.6962], ["Ba", 0.5334, 0.2728, 0.5238], ["O", 0.6611, 0.1002, 0.4679], ["O", 0.7789, 0.3893, 0.6517], ["O", 0.9627, 0.7652, 0.9505], ["O", 0.5453, 0.5709, 0.8745], ["Hf", 0.7391, 0.6642, 0.5561], ["O", 0.8171, 0.859, 0.8973], ["O", 0.4348, 0.8766, 0.4655], ["Hf", 0.5759, 0.0917, 0.6743], ["Hf", 0.1023, 0.5733, 0.759], ["Hf", 0.8793, 0.0087, 0.8155], ["O", 0.5232, 0.6448, 0.4839], ["O", 0.6305, 0.698, 0.7592], ["O", 0.4215, 0.1255, 0.5598]]}, "definitions": "The barrier for holes is the channel's valence edge less the insulator's, and that for electrons is the insulator's conduction edge less the channel's. By our own rule, the glass's valence edge passes over one filled level for every 20 anions, which in oxides usually puts it 0.2 to 0.7 eV under the highest, and with nitrogen can put it further. Its conduction edge passes over up to as many empty levels that are spread over fewer than ten atoms.", "run_times": ["r²SCAN and HSE06 on the channel's crystal in our DFT code (8 atoms): 28 s on 16 vCPUs (AMD EPYC).", "melt, quench and vibrations of the glass with PET-MAD, 6 runs (98 atoms): 853 to 956 s each on 4 vCPUs (Intel Xeon).", "r²SCAN relaxation of the glass in our DFT code, 6 runs (98 atoms): 169 to 1,075 s each on 16 vCPUs (AMD EPYC, Intel Xeon).", "levels of the glass in our DFT code, once with HSE06 and twice with dielectric-dependent PBE0, 6 runs (98 atoms): 490 to 875 s each on 16 vCPUs (AMD EPYC, Intel Xeon).", "melt and quench of the insulator on the channel with PET-MAD, 10 runs (240 atoms): 676 to 1,256 s each on 16 vCPUs (AMD EPYC, Intel Xeon).", "r²SCAN relaxation of the stack in our DFT code, 10 runs (240 atoms): 362 to 948 s each on 16 vCPUs (AMD EPYC, Intel Xeon)."]}